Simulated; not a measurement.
{"material": "CaIn", "space_group": "I4/mmm (139)", "method": "Plane-wave PAW DFT in our DFT code, on a perfect, fully ordered crystal, which may really be disordered, or stable only at another pressure or temperature. The main method, r²SCAN, relaxed it at 0 K within its space group, and searched its primitive cell for a lower electronic or magnetic state. Its Fermi surface is in r²SCAN, PBEsol, LAK (the meta-GGA of Lebeda, Aschebrock and Kümmel), HSE06 and r²SCAN with spin–orbit coupling, all from that structure and any moments, with no further search. Spin–orbit coupling is left out unless it's named. The interpolated bands were cut into sheets at a row of energies, for a thermal mean at 295 K, and Chambers's formula was summed over the electrons' semiclassical orbits on them, without magnetic breakdown. Except in any section on phonons, the scattering isn't calculated. Every state is assumed to have either the same mean free path λ or the same relaxation time, whose size then cancels from the weak-field Hall coefficient. In PBEsol and r²SCAN with spin–orbit coupling the sheets are the program's coarser ones, since the run with the usual ones failed. The Hall tensors for assumed scattering in PBEsol and r²SCAN with spin–orbit coupling, at 295 K, and any bands' parts of them, come instead from further runs, in which our own code summed the weak-field limit of Chambers's formula over the sheets' triangles, with no orbits. Those sheets were cut at the usual accuracy.", "definitions": "The Hall tensor R is that of E = (R B) × J, and is negative for electrons. Its mean is a third of its trace. The Hall density is 1/|eR|, from that mean, and counts the carriers only for a single round pocket. ρλ is the resistivity times an equal path, and its mean is that of the mean conductivity. The Hall mobility is the size of the mean R over the mean resistivity, so in an anisotropic metal it mixes directions. It's left out where the anisotropy is extreme, or puts it above the mobility for every choice of axes. The ballistic conductance is per area of the named plane. x lies along a, y in the plane of a and b, and z at right angles to both.", "tests": "Our tests, as shares of a Hall tensor's largest component (or of 0.5e-10 m³/C, if that is more), for assumed scattering: in the main method, finer meshes and sheets moved about 4,000 metals' tensors at 0 K by a median 0.3%, about one in 100 by over 10%, and the worst by 56%. Our own sum over the triangles stands in for the orbits where the usual sheets failed, where ρλ differs over tenfold between directions, or where the tensors at 0 and 295 K lie very far apart. In PBEsol, VASP with BoltzTraP2 repeated 131 cells of up to 8 atoms within a median 2.5% for equal paths and 5% for equal times, though a tenth were over about 20% off, and the worst 73%. The finer settings moved the mean transverse magnetoresistance at 100 T nm by a median 0.3% of itself and up to 20%, where it's over 0.001%. HSE06's k-mesh is twice as coarse as the others', and neither it nor the phonons' meshes were tested.", "lab_check": "Our Hall coefficients missed their lab check, which was fixed beforehand for equal paths. In 15 nonmagnetic compounds at room temperature, two of them silicides and none an aluminide, the main method's differed from the measured ones by a median 59%, with one sign wrong, and 5 of 14 elements' signs were wrong too. For equal times the compounds' differed by 57%, with no sign wrong. With the phonons' own scattering they differed by 39%, with no sign wrong, in the 14 that gave a value. Most of the measurements are of films or were read off figures, and three doubtful ones were left out. Other studies of three of our worst misses, which we looked for only afterwards, differ from those used by up to tenfold and lie nearer to ours, so these figures may overstate our errors up to twofold.", "series": ["The Ca–In system: Hall coefficients"], "doubts": ["Some of these results are doubtful; see the notes after them."], "with_the_phonons'_scattering": "Its phonons weren't calculated, so its stability is unchecked too.", "Hall_coefficient_at_295_K_for_assumed_scattering_1e-10_m3_C": {"r²SCAN": {"equal_mean_free_paths": {"field along a": 2.79, "field along c": 3.14, "mean": 2.91}, "equal_relaxation_times": {"field along a": 0.823, "field along c": -0.63, "mean": 0.339}}, "PBEsol": {"equal_mean_free_paths": {"field along a": 2.85, "field along c": 1.47, "mean": 2.39}, "equal_relaxation_times": {"field along a": 1.08, "field along c": -0.318, "mean": 0.613}}, "LAK": {"equal_mean_free_paths": {"field along a": 2.07, "field along c": 5.17, "mean": 3.1}, "equal_relaxation_times": {"field along a": 0.405, "field along c": -0.277, "mean": 0.178}}, "HSE06": {"equal_mean_free_paths": {"field along a": 2.98, "field along c": 4.98, "mean": 3.65}, "equal_relaxation_times": {"field along a": 0.972, "field along c": 1.72, "mean": 1.22}}, "r²SCAN with spin–orbit coupling": {"equal_mean_free_paths": {"field along a": 2.72, "field along c": -1.85, "mean": 1.2}, "equal_relaxation_times": {"field along a": 0.644, "field along c": -2.64, "mean": -0.452}}}, "its_mean_for_equal_paths": {"sign": "All 5 methods with a value have it positive, though they share that assumption.", "range_across_methods_1e-10_m3_C": 2.45, "as_percent_of_their_mean_size": 92.0, "equal_times_give_the_opposite_sign_in": ["r²SCAN with spin–orbit coupling"]}, "from_that_mean": {"r²SCAN": {"sign": "as of holes", "Hall_density_1e22_per_cm3": 2.15, "Hall_density_per_atom": 0.606, "Hall_mobility_for_each_nm_of_path_cm2_V_s": 1.41}, "PBEsol": {"sign": "as of holes", "Hall_density_1e22_per_cm3": 2.61, "Hall_density_per_atom": 0.738, "Hall_mobility_for_each_nm_of_path_cm2_V_s": 1.17}, "LAK": {"sign": "as of holes", "Hall_density_1e22_per_cm3": 2.01, "Hall_density_per_atom": 0.568, "Hall_mobility_for_each_nm_of_path_cm2_V_s": 1.49}, "HSE06": {"sign": "as of holes", "Hall_density_1e22_per_cm3": 1.71, "Hall_density_per_atom": 0.483, "Hall_mobility_for_each_nm_of_path_cm2_V_s": 1.79}}, "by_band_in_r²SCAN_for_equal_paths": {"about": "The bands near the Fermi level, upwards in energy, but for those with next to no part. Two that a screw axis sticks together on a face of the zone count as one.", "bands": [{"percent_of_the_conductivity": 0.1, "part_of_the_mean_Hall_coefficient_1e-10_m3_C": 0.189}, {"percent_of_the_conductivity": 55.5, "part_of_the_mean_Hall_coefficient_1e-10_m3_C": 2.14}, {"percent_of_the_conductivity": 44.4, "part_of_the_mean_Hall_coefficient_1e-10_m3_C": 0.58}]}, "magnetoresistance": {"about": "The rise of the resistivity in a field, in % and to no finer than 0.001, for equal paths. It depends only on the field times the path. A mean is over fields and currents along x, y and z. These values have no lab check.", "transverse_mean": {"r²SCAN": {"100 T nm": 1.6, "1000 T nm": 33.0}, "PBEsol": {"100 T nm": 2.0, "1000 T nm": 38.0}, "LAK": {"100 T nm": 1.4, "1000 T nm": 30.0}, "HSE06": {"100 T nm": 1.5, "1000 T nm": 33.0}, "r²SCAN with spin–orbit coupling": {"100 T nm": 1.4, "1000 T nm": 34.0}}, "longitudinal_mean": {"r²SCAN": {"100 T nm": 0.72, "1000 T nm": 11.0}, "PBEsol": {"100 T nm": 0.89, "1000 T nm": 14.0}, "LAK": {"100 T nm": 0.58, "1000 T nm": 9.5}, "HSE06": {"100 T nm": 0.81, "1000 T nm": 13.0}, "r²SCAN with spin–orbit coupling": {"100 T nm": 0.54, "1000 T nm": 10.0}}, "in_r²SCAN_at_100_T_nm": {"field along x": {"current along x": 1.0, "current along y": 2.5, "current along z": 0.58}, "field along y": {"current along x": 2.5, "current along y": 1.0, "current along z": 0.58}, "field along z": {"current along x": 1.7, "current along y": 1.7, "current along z": 0.16}}}, "Fermi_surface": {"r²SCAN": {"rho_lambda_1e-16_ohm_m2": {"along a": 36.5, "along c": 11.0, "mean": 20.6}, "mean_speed_1e5_m_s": 6.96, "ballistic_conductance_1e15_S_m2": {"(001)": 0.501, "(100)": 0.222, "(110)": 0.24, "(101)": 0.416, "(111)": 0.38}}, "PBEsol": {"rho_lambda_1e-16_ohm_m2": {"along a": 34.8, "along c": 11.1, "mean": 20.3}, "mean_speed_1e5_m_s": 6.32, "ballistic_conductance_1e15_S_m2": {"(001)": 0.501, "(100)": 0.234, "(110)": 0.253, "(101)": 0.419, "(111)": 0.383}}, "LAK": {"rho_lambda_1e-16_ohm_m2": {"along a": 38.2, "along c": 10.9, "mean": 20.9}, "mean_speed_1e5_m_s": 7.15, "ballistic_conductance_1e15_S_m2": {"(001)": 0.504, "(100)": 0.217, "(110)": 0.234, "(101)": 0.414, "(111)": 0.373}}, "HSE06": {"rho_lambda_1e-16_ohm_m2": {"along a": 35.2, "along c": 11.1, "mean": 20.4}, "mean_speed_1e5_m_s": 7.94, "ballistic_conductance_1e15_S_m2": {"(001)": 0.499, "(100)": 0.232, "(110)": 0.247, "(101)": 0.419, "(111)": 0.383}}, "r²SCAN with spin–orbit coupling": {"rho_lambda_1e-16_ohm_m2": {"along a": 37.5, "along c": 11.0, "mean": 20.8}, "mean_speed_1e5_m_s": 6.86, "ballistic_conductance_1e15_S_m2": {"(001)": 0.501, "(100)": 0.216, "(110)": 0.236, "(101)": 0.412, "(111)": 0.376}}}, "at_0_K": {"Hall_coefficient_1e-10_m3_C": {"r²SCAN": {"equal_mean_free_paths": {"field along a": 3.09, "field along c": 10.2, "mean": 5.47}, "equal_relaxation_times": {"field along a": 0.793, "field along c": -0.404, "mean": 0.394}}}, "largest_change_of_a_component_with_finer_meshes_and_sheets_in_r²SCAN": {"equal_mean_free_paths": {"1e-10_m3_C": 0.029, "percent_of_the_largest_component": 0.3}, "equal_relaxation_times": {"1e-10_m3_C": 0.006, "percent_of_the_largest_component": 0.8}}}, "copper_calculated_likewise": {"Hall_coefficient_at_295_K_1e-10_m3_C": {"with_the_phonons'_scattering": {"r²SCAN": -0.399, "PBEsol": -0.389, "RPBE": -0.477}, "equal_mean_free_paths": {"r²SCAN": -0.357, "PBEsol": -0.358, "LAK": -0.35, "HSE06": -0.375}, "equal_relaxation_times": {"r²SCAN": -0.452, "PBEsol": -0.453, "LAK": -0.444, "HSE06": -0.472}}, "transverse_magnetoresistance_at_100_T_nm_percent": {"r²SCAN": 0.027, "PBEsol": 0.027, "LAK": 0.027, "HSE06": 0.028}}, "structure_in_r²SCAN": {"conventional_cell": {"lengths_A": [7.3395, 7.3395, 8.3866], "angles_deg": [90.0, 90.0, 90.0]}, "primitive_vectors_A": [[-3.6697, 3.6697, 4.1933], [3.6697, -3.6697, 4.1933], [3.6697, 3.6697, -4.1933]], "fractional_sites": [["Ca", 0.75, 0.25, 0.5], ["Ca", 0.25, 0.75, 0.5], ["Ca", 0.2071, 0.2071, 0.0], ["Ca", 0.7929, 0.7929, 0.0], ["In", 0.2829, 0.2829, 0.5658], ["In", 0.7171, 0.7171, 0.4342], ["In", 0.2829, 0.7171, 0.0], ["In", 0.7171, 0.2829, 0.0]]}, "notes_on_the_results": {"doubts": ["In HSE06 the program warned of a possible lower state, with a gap or unpaired spins, though true metals can get that warning too. None was searched for.", "For a field along at least one axis, the Hall coefficient's sign depends on the scattering.", "In r²SCAN its ρλ differs 3.3-fold between directions, so a polycrystal's Hall coefficient can lie far from this mean.", "In PBEsol and r²SCAN with spin–orbit coupling the Hall tensor's terms change sharply with energy, which our row of energies may not resolve, so at 295 K it may be 10% off or more."]}, "run_times": ["r²SCAN relaxation of the crystal, with a search for lower electronic states, in our DFT code (8 atoms): 530 s on 32 vCPUs (Intel Xeon).", "r²SCAN Fermi sheets at 295 K, with their orbits in a magnetic field, in our DFT code (8 atoms): 252 s on 16 vCPUs (AMD EPYC).", "r²SCAN Fermi sheets at 0 K, with their orbits in a magnetic field, in our DFT code, 2 runs (8 atoms): 37 to 38 s each on 16 vCPUs (AMD EPYC, Intel Xeon).", "PBEsol Fermi sheets at 295 K, with their orbits in a magnetic field, in our DFT code, in which at least one calculation stopped for want of memory: 68 s on 16 vCPUs (Intel Xeon).", "PBEsol Fermi sheets at 295 K, with their orbits in a magnetic field, in our DFT code (8 atoms): 25 s on 16 vCPUs (AMD EPYC).", "LAK Fermi sheets at 295 K, with their orbits in a magnetic field, in our DFT code (8 atoms): 355 s on 16 vCPUs (Intel Xeon).", "HSE06 Fermi sheets at 295 K, with their orbits in a magnetic field, in our DFT code (8 atoms): 190 s on 16 vCPUs (AMD EPYC).", "r²SCAN with spin–orbit coupling Fermi sheets at 295 K, with their orbits in a magnetic field, in our DFT code, in which at least one calculation stopped for want of memory: 166 s on 16 vCPUs (Intel Xeon).", "r²SCAN with spin–orbit coupling Fermi sheets at 295 K, with their orbits in a magnetic field, in our DFT code (8 atoms): 60 s on 16 vCPUs (AMD EPYC).", "PBEsol Fermi sheets at 295 K, for the sum over their triangles, in our DFT code (8 atoms): 666 s on 16 vCPUs (Intel Xeon).", "r²SCAN with spin–orbit coupling Fermi sheets at 295 K, for the sum over their triangles, in our DFT code (8 atoms): 1,385 s on 16 vCPUs (Intel Xeon)."]}